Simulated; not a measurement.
{"formula": "C9H18S2Te", "space_group": "P2_1", "property": "electric field gradients and quadrupole couplings", "method": {"name": "r²SCAN+rVV10", "program": "dft", "known_error": "In our tests on 74 crystals, 83 quadrupole couplings of various elements lay typically 10% from the measured ones, and within 25% four times in five, though small ones can be far off."}, "notes": ["The gradients are for atoms at rest. Vzz is the tensor's principal value of largest size. A coupling is the size of eQVzz/h, for the isotope's tabulated quadrupole moment Q (Stone, IAEA, INDC(NDS)-0833, 2021). A site's number counts its element's sites in the structure's order.", "Spin–orbit coupling is left out, which can move the gradients at and beside Te. In our tests it moved some heavy elements' by next to nothing, and Bi's in Bi₂Se₃ by over half.", "Our tests had no ²H. Where water or a CH₃, NH₃ or NH₄ group turns, a measured coupling is an average, and can be far smaller.", "The remaining notes are on the crystal's structure and ground state.", "In a crystal of molecules, the gap in r²SCAN+rVV10 was typically 35 to 45% narrower than by G₀W₀ in our tests."], "caution": "Some of these results are doubtful; see the notes after them.", "structure": {"cell": {"a": 7.687, "b": 5.427, "c": 13.693, "beta": 94.34}, "sites": [["C", "2a", 0.0027, 0, 0.3649], ["C", "2a", 0.0267, 0.6839, 0.2284], ["C", "2a", 0.0735, 0.2705, 0.6862], ["C", "2a", 0.2636, 0.8415, 0.059], ["C", "2a", 0.3023, 0.2311, 0.4501], ["C", "2a", 0.3778, 0.326, 0.3574], ["C", "2a", 0.4182, 0.9149, 0.1288], ["C", "2a", 0.4467, 0.1917, 0.1329], ["C", "2a", 0.4561, 0.6943, 0.6658], ["H", "2a", 0.0297, 0.1394, 0.3103], ["H", "2a", 0.0214, 0.0069, 0.7999], ["H", "2a", 0.0783, 0.1196, 0.6328], ["H", "2a", 0.0868, 0.5798, 0.5856], ["H", "2a", 0.1657, 0.6682, 0.25], ["H", "2a", 0.2092, 0.3087, 0.7117], ["H", "2a", 0.2023, 0.3566, 0.4735], ["H", "2a", 0.2592, 0.643, 0.0466], ["H", "2a", 0.2659, 0.9322, 0.9878], ["H", "2a", 0.2788, 0.306, 0.2964], ["H", "2a", 0.3267, 0.2867, 0.149], ["H", "2a", 0.3499, 0.7384, 0.6109], ["H", "2a", 0.4033, 0.2162, 0.5107], ["H", "2a", 0.4009, 0.8427, 0.2021], ["H", "2a", 0.4033, 0.5238, 0.3652], ["H", "2a", 0.4821, 0.26, 0.062], ["H", "2a", 0.4629, 0.3261, 0.8938], ["H", "2a", 0.4742, 0.4943, 0.6653], ["Te", "2a", 0.0103, 0.9422, 0.1064], ["S", "2a", 0.2059, 0.9263, 0.4359], ["S", "2a", 0.3753, 0.7883, 0.7812]], "relaxed_in": "r²SCAN+rVV10", "starting_structure": "a measured one from the Crystallography Open Database"}, "values": {"sites": {"C1": {"Vzz_1e21_V_per_m2": 2.64, "asymmetry": 0.28}, "C2": {"Vzz_1e21_V_per_m2": 1.99, "asymmetry": 0.47}, "C3": {"Vzz_1e21_V_per_m2": -0.85, "asymmetry": 0.87}, "C4": {"Vzz_1e21_V_per_m2": 1.85, "asymmetry": 0.31}, "C5": {"Vzz_1e21_V_per_m2": 2.3, "asymmetry": 0.21}, "C6": {"Vzz_1e21_V_per_m2": 0.78, "asymmetry": 0.92}, "C7": {"Vzz_1e21_V_per_m2": -0.63, "asymmetry": 0.95}, "C8": {"Vzz_1e21_V_per_m2": 2.25, "asymmetry": 0.27}, "C9": {"Vzz_1e21_V_per_m2": 2.22, "asymmetry": 0.27}, "H1": {"Vzz_1e21_V_per_m2": 2.69, "asymmetry": 0.03, "isotope": "2H", "quadrupole_coupling_size_MHz": 0.186, "highest_NQR_line_MHz": 0.14}, "H2": {"Vzz_1e21_V_per_m2": 2.76, "asymmetry": 0.02, "isotope": "2H", "quadrupole_coupling_size_MHz": 0.191, "highest_NQR_line_MHz": 0.144}, "H3": {"Vzz_1e21_V_per_m2": 2.63, "asymmetry": 0.03, "isotope": "2H", "quadrupole_coupling_size_MHz": 0.182, "highest_NQR_line_MHz": 0.138}, "H4": {"Vzz_1e21_V_per_m2": 2.73, "asymmetry": 0.03, "isotope": "2H", "quadrupole_coupling_size_MHz": 0.189, "highest_NQR_line_MHz": 0.143}, "H5": {"Vzz_1e21_V_per_m2": 2.81, "asymmetry": 0.02, "isotope": "2H", "quadrupole_coupling_size_MHz": 0.194, "highest_NQR_line_MHz": 0.147}, "H6": {"Vzz_1e21_V_per_m2": 2.71, "asymmetry": 0.03, "isotope": "2H", "quadrupole_coupling_size_MHz": 0.187, "highest_NQR_line_MHz": 0.142}, "H7": {"Vzz_1e21_V_per_m2": 2.75, "asymmetry": 0.02, "isotope": "2H", "quadrupole_coupling_size_MHz": 0.19, "highest_NQR_line_MHz": 0.143}, "H8": {"Vzz_1e21_V_per_m2": 2.78, "asymmetry": 0.03, "isotope": "2H", "quadrupole_coupling_size_MHz": 0.192, "highest_NQR_line_MHz": 0.145}, "H9": {"Vzz_1e21_V_per_m2": 2.74, "asymmetry": 0.03, "isotope": "2H", "quadrupole_coupling_size_MHz": 0.19, "highest_NQR_line_MHz": 0.144}, "H10": {"Vzz_1e21_V_per_m2": 2.72, "asymmetry": 0.04, "isotope": "2H", "quadrupole_coupling_size_MHz": 0.188, "highest_NQR_line_MHz": 0.143}, "H11": {"Vzz_1e21_V_per_m2": 2.7, "asymmetry": 0.01, "isotope": "2H", "quadrupole_coupling_size_MHz": 0.187, "highest_NQR_line_MHz": 0.141}, "H12": {"Vzz_1e21_V_per_m2": 2.68, "asymmetry": 0.03, "isotope": "2H", "quadrupole_coupling_size_MHz": 0.185, "highest_NQR_line_MHz": 0.14}, "H13": {"Vzz_1e21_V_per_m2": 2.73, "asymmetry": 0.03, "isotope": "2H", "quadrupole_coupling_size_MHz": 0.188, "highest_NQR_line_MHz": 0.143}, "H14": {"Vzz_1e21_V_per_m2": 2.73, "asymmetry": 0.04, "isotope": "2H", "quadrupole_coupling_size_MHz": 0.189, "highest_NQR_line_MHz": 0.144}, "H15": {"Vzz_1e21_V_per_m2": 2.69, "asymmetry": 0.01, "isotope": "2H", "quadrupole_coupling_size_MHz": 0.186, "highest_NQR_line_MHz": 0.14}, "H16": {"Vzz_1e21_V_per_m2": 2.76, "asymmetry": 0.04, "isotope": "2H", "quadrupole_coupling_size_MHz": 0.191, "highest_NQR_line_MHz": 0.145}, "H17": {"Vzz_1e21_V_per_m2": 2.67, "asymmetry": 0.03, "isotope": "2H", "quadrupole_coupling_size_MHz": 0.185, "highest_NQR_line_MHz": 0.14}, "H18": {"Vzz_1e21_V_per_m2": 2.72, "asymmetry": 0.02, "isotope": "2H", "quadrupole_coupling_size_MHz": 0.188, "highest_NQR_line_MHz": 0.142}, "Te": {"Vzz_1e21_V_per_m2": -83.2, "asymmetry": 0.47}, "S1": {"Vzz_1e21_V_per_m2": -25.6, "asymmetry": 0.62, "Vzz_axis": "at 89° to its shortest bond (to C)", "isotope": "33S", "quadrupole_coupling_size_MHz": 42.9, "highest_NQR_line_MHz": 22.8}, "S2": {"Vzz_1e21_V_per_m2": -26.0, "asymmetry": 0.63, "Vzz_axis": "at 90° to its shortest bond (to C)", "isotope": "33S", "quadrupole_coupling_size_MHz": 43.7, "highest_NQR_line_MHz": 23.2}}}, "ground_state": {"method": "r²SCAN+rVV10", "program": "dft", "energy_above_hull_meV_per_atom": 97, "magnetic_order": "none"}, "notes_on_the_results": {"notes": ["By Löwdin's projections, S1's p orbital along the axis of Vzz holds 1.90 electrons, and the two across it 1.16 each on average; S2's p orbital along the axis of Vzz holds 1.90 electrons, and the two across it 1.15 each on average. These counts move charge from anions to cations, so they compare only between sites with like neighbours, and to about 0.03 electron. In our tests such counts followed large changes of a gradient, but not always those of about 10%.", "Where the asymmetry is near 1, Vzz's sign and axis say little."]}, "run_times": {"this_property": ["r²SCAN+rVV10 single point with electric field gradients (60 atoms, 80 k-points): 27 s on 16 vCPUs (Intel Xeon).", "r²SCAN+rVV10 single point (60 atoms, 80 k-points): 60 s on 16 vCPUs (Intel Xeon).", "Together these used 23 vCPU-minutes."]}}